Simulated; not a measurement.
{"formula": "KNa2PuBr6", "space_group": "R3", "property": "Bader charges", "method": {"name": "r²SCAN+U (U = 1 eV on Pu), with Bader's analysis of the density", "program": "our DFT code", "known_error": "In our tests on over 100 crystals, our DFT code's and VASP's mean charges of an element differed by 0.01 e in the median, and by about 0.3 e at most, in perchlorates, where our DFT code's match a calculation with all the electrons."}, "notes": ["A Bader charge is not an oxidation state: in a salt it's usually smaller, and in an alloy it also counts how the atoms share the space.", "Our own script averages the atoms' charges, and gives any maximum of the density on a bond between two like atoms of a non-metal or metalloid to those atoms.", "The values leave out spin–orbit coupling.", "The remaining notes are on the crystal's structure and ground state.", "With spin–orbit coupling a gap in r²SCAN+U is usually too narrow, so it needn't be nearer the real one than the gap without.", "r²SCAN+U can choose the wrong magnetic order, or give one to a crystal that really has none."], "caution": "The crystal's structure or ground state is in some doubt; see the notes after the results.", "structure": {"cell": {"a": 7.563, "c": 20.642}, "sites": [["K", "3a", 0, 0, 0], ["Na", "3a", 0, 0, 0.1969], ["Na", "3a", 0, 0, 0.7086], ["Pu", "3a", 0, 0, 0.5152], ["Br", "9b", 0.0095, 0.3297, 0.1106], ["Br", "9b", 0.0656, 0.7117, 0.2724]], "relaxed_in": "r²SCAN+U (U = 1 eV on Pu)", "starting_structure": "a calculated one from the Alexandria database"}, "values": {"mean_charges_e": {"K": 0.86, "Na": 0.88, "Pu": 1.97, "Br": -0.76}, "mean_basin_volumes_Å3": {"K": 22.3, "Na": 10.0, "Pu": 21.9, "Br": 44.6}}, "ground_state": {"method": "r²SCAN+U", "program": "our DFT code", "energy_above_hull_meV_per_atom": 22, "magnetic_order": "ferromagnetic", "kind_of_order_is_decided_in_this_method": false}, "notes_on_the_results": {"notes": ["The basins leave out 3% of the cell, where the density is under 0.001 electrons per bohr³.", "The remaining notes are on the crystal's structure and ground state.", "The ground state's moments on plutonium are the spins alone, without the orbital moments that spin–orbit coupling brings. The real moments on plutonium, and their order, may be quite different, or they may vanish.", "The magnetic order is undecided, since the lowest states are too close to rank with confidence. The spins lie 7.6 Å or more apart and hardly couple, so they would be paramagnetic at all but the lowest temperatures.", "An order of the f orbitals shifts atoms by up to 0.03 Å, which is averaged out in the structure that is given."]}, "run_times": {"this_property": ["Our DFT code, r²SCAN+U single point with Bader charges (10 atoms, 144 k-points, spin-polarised): 90 s on 16 vCPUs (Intel Xeon)."]}}